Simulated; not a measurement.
{"formula": "ZnSeO3", "space_group": "Pbca", "property": "relaxed structure and ground state", "method": {"name": "HSEsol", "program": "dft", "in_general": "The crystal is relaxed with density functional theory in a plane-wave PAW code, using HSEsol, a hybrid of PBEsol with a quarter of exact exchange at short range, with spin. DFT starts from a learned potential's guess (PET-MAD or PET-OMat) where that lies near the starting structure, and from the starting structure too where the guess goes far. A few collinear magnetic orders are tried wherever a moment survives, and the relaxation keeps the starting symmetry unless such an order lowers it. All this is at 0 K, for perfectly ordered crystals, without zero-point energy, spin–orbit coupling, a Hubbard U or long-range dispersion forces. Here r²SCAN relaxes each crystal first and searches its magnetic orders. HSEsol then relaxes it again on a coarser k-mesh, and its energy is corrected to the usual mesh by the change that r²SCAN shows between the two. In HSE06, where we tested it, that leaves an error of about 2 meV per atom in an insulator, and up to 20 in a metal. Where both functionals give a crystal no moments and a gap of over 0.15 eV, and r²SCAN shows that the coarser mesh displaces its structure, that is corrected in the same way.", "caveats": ["HSEsol keeps HSE06's screening length, which HSE06's authors chose partly by its agreement with 13 solids' measured band gaps, and this crystal may have been among them."]}, "values": {"volume_Å3_per_atom": 13.25, "density_g_per_cm3": 4.82, "formation_energy_eV_per_atom": -1.183, "band_gap_eV": 5.84, "least_direct_gap_eV": 5.84, "magnetic_order": "none"}, "structure": {"cell": {"a": 6.155, "b": 11.877, "c": 7.25}, "sites": [["Zn", "8c", 0.1332, 0.095, 0.1088], ["Se", "8c", 0.1085, 0.1424, 0.5426], ["O", "8c", 0.0178, 0.5937, 0.1527], ["O", "8c", 0.1597, 0.5655, 0.5284], ["O", "8c", 0.1998, 0.233, 0.9684]], "relaxed_in": "HSEsol", "starting_structure": "a measured one from the Crystallography Open Database", "before_relaxation": {"space_group": "Pbca", "cell": {"a": 6.225, "b": 11.976, "c": 7.188}, "sites": [["Zn", "8c", 0.1352, 0.0957, 0.1074], ["Se", "8c", 0.1118, 0.1425, 0.5445], ["O", "8c", 0.0154, 0.5932, 0.1518], ["O", "8c", 0.1602, 0.5655, 0.5311], ["O", "8c", 0.202, 0.234, 0.9657]]}}, "measured": ["Measured at an unlisted temperature: a = 6.225 Å, b = 11.976 Å and c = 7.188 Å (Bensch and Günter, Zeitschrift für Kristallographie 174, 291, 1986; COD 9017370). The relaxed volume is 1.1% smaller. In the measured cell, the relaxed fractional coordinates put every atom within 0.03 Å of its measured place."], "notes_on_the_results": {"notes": ["Relaxed ZnSeO₃: space group Pbca, 40 atoms in the primitive cell, 13.25 Å³ per atom, 4.82 g/cm³", "Neighbours: Zn has 5 O at 1.96 to 2.17 Å. Se has 3 O (1 at 1.67, 1 at 1.70 and 1 at 1.72 Å) [SeO₃ trigonal pyramid]. O1 has 1 Se at 1.72 Å and 2 Zn at 1.96 and 2.17 Å. O2 has 1 Se at 1.70 Å and 2 Zn at 2.00 and 2.09 Å. O3 has 1 Se at 1.67 Å and 1 Zn at 1.97 Å (Se–O–Zn 120°). The shortest Zn–Zn distance is 3.21 Å.", "Formation energy: −1.183 eV per atom, from hcp Zn (space group P6_3/mmc), trigonal Se (space group P3_121) and O₂ molecules.", "Magnetism: no moments.", "r²SCAN had relaxed the crystal to 13.51 Å³ per atom.", "Band gap (HSEsol): 5.84 eV, direct, at a point near k = (0, 0, 0.27). On this structure r²SCAN's gap is 4.82 eV, from a point near k = (0.17, 0, 0.33) to a point near k = (0, 0, 0.2), and its least direct gap is 4.84 eV. Here k is in the reciprocal axes of the conventional cell."]}, "run_times": {"this_calculation": ["The learned potential PET-MAD, first guess at the structure, which DFT may not use (40 atoms): 11 s on 4 vCPUs (Intel Xeon).", "r²SCAN single point, 3 runs (40 atoms): from 12 s (90 k-points) to 16 s (18 k-points, spin-polarised) on 16 vCPUs (AMD EPYC), summing to 43 s.", "r²SCAN single point (40 atoms, 8 k-points): 15 s on 4 vCPUs (Intel Xeon).", "r²SCAN relaxation (40 atoms, 18 k-points, 6 steps): 17 s on 16 vCPUs (AMD EPYC).", "HSEsol relaxation (40 atoms, 8 k-points, 6 steps): 7.4 min on 16 vCPUs (AMD EPYC).", "r²SCAN single point with band energies, 2 runs (40 atoms, 16 k-points): 11 s (bands at 21 k-points) and 43 s (bands at 60 k-points) on 16 vCPUs.", "HSEsol single point with band energies (40 atoms, 12 k-points, bands at 3 k-points): 8.6 min on 16 vCPUs (Intel Xeon).", "Together these used 4.8 vCPU-hours."]}}